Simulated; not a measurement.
{"formula": "Ba3SrSb2O9", "space_group": "P-1", "property": "electric field gradients and quadrupole couplings", "method": {"name": "r²SCAN", "program": "dft", "known_error": "In our tests on 74 crystals, 83 quadrupole couplings of various elements lay typically 10% from the measured ones, and within 25% four times in five, though small ones can be far off."}, "notes": ["The gradients are for atoms at rest. Vzz is the tensor's principal value of largest size. A coupling is the size of eQVzz/h, for the isotope's tabulated quadrupole moment Q (Stone, IAEA, INDC(NDS)-0833, 2021). A site's number counts its element's sites in the structure's order.", "Spin–orbit coupling is left out, which can move the gradients at and beside Sb. In our tests it moved some heavy elements' by next to nothing, and Bi's in Bi₂Se₃ by over half.", "The remaining notes are on the crystal's structure and ground state.", "The gap in r²SCAN is typically 20 to 30% too narrow, by our tests."], "caution": "Some of these results are doubtful; see the notes after them.", "values": {"sites": {"Ba1": {"Vzz_1e21_V_per_m2": 10.6, "asymmetry": 0.97, "isotope": "137Ba", "quadrupole_coupling_size_MHz": 60.8, "highest_NQR_line_MHz": 34.8}, "Ba2": {"Vzz_1e21_V_per_m2": -8.13, "asymmetry": 0.48, "isotope": "137Ba", "quadrupole_coupling_size_MHz": 46.4, "highest_NQR_line_MHz": 24.0}, "Ba3": {"Vzz_1e21_V_per_m2": -9.92, "asymmetry": 0.51, "isotope": "137Ba", "quadrupole_coupling_size_MHz": 56.6, "highest_NQR_line_MHz": 29.5}, "Sr1": {"Vzz_1e21_V_per_m2": 1.58, "asymmetry": 0.41, "isotope": "87Sr", "quadrupole_coupling_size_MHz": 11.6, "highest_NQR_line_MHz": 1.91}, "Sr2": {"Vzz_1e21_V_per_m2": -2.86, "asymmetry": 0.25, "isotope": "87Sr", "quadrupole_coupling_size_MHz": 21.1, "highest_NQR_line_MHz": 3.5}, "Sb1": {"Vzz_1e21_V_per_m2": 3.37, "asymmetry": 0.63, "Vzz_axis": "along c", "isotope": "121Sb", "quadrupole_coupling_size_MHz": 44.3, "highest_NQR_line_MHz": 12.4}, "Sb2": {"Vzz_1e21_V_per_m2": 3.49, "asymmetry": 0.5, "Vzz_axis": "at 37° to its shortest bond (to O)", "isotope": "121Sb", "quadrupole_coupling_size_MHz": 45.8, "highest_NQR_line_MHz": 13.1}, "O1": {"Vzz_1e21_V_per_m2": -7.54, "asymmetry": 0.4, "isotope": "17O", "quadrupole_coupling_size_MHz": 4.67, "highest_NQR_line_MHz": 1.36}, "O2": {"Vzz_1e21_V_per_m2": 8.05, "asymmetry": 0.13, "isotope": "17O", "quadrupole_coupling_size_MHz": 4.98, "highest_NQR_line_MHz": 1.49}, "O3": {"Vzz_1e21_V_per_m2": 7.31, "asymmetry": 0.14, "isotope": "17O", "quadrupole_coupling_size_MHz": 4.52, "highest_NQR_line_MHz": 1.35}, "O4": {"Vzz_1e21_V_per_m2": 7.61, "asymmetry": 0.01, "isotope": "17O", "quadrupole_coupling_size_MHz": 4.71, "highest_NQR_line_MHz": 1.41}, "O5": {"Vzz_1e21_V_per_m2": 7.74, "asymmetry": 0.14, "isotope": "17O", "quadrupole_coupling_size_MHz": 4.79, "highest_NQR_line_MHz": 1.43}, "O6": {"Vzz_1e21_V_per_m2": 7.92, "asymmetry": 0.17, "isotope": "17O", "quadrupole_coupling_size_MHz": 4.9, "highest_NQR_line_MHz": 1.46}, "O7": {"Vzz_1e21_V_per_m2": 8.16, "asymmetry": 0.11, "isotope": "17O", "quadrupole_coupling_size_MHz": 5.05, "highest_NQR_line_MHz": 1.51}, "O8": {"Vzz_1e21_V_per_m2": -7.85, "asymmetry": 0.47, "isotope": "17O", "quadrupole_coupling_size_MHz": 4.86, "highest_NQR_line_MHz": 1.4}, "O9": {"Vzz_1e21_V_per_m2": -7.78, "asymmetry": 0.4, "isotope": "17O", "quadrupole_coupling_size_MHz": 4.81, "highest_NQR_line_MHz": 1.4}}}, "structure": {"cell": {"a": 6.114, "b": 6.118, "c": 15.173, "alpha": 90.17, "beta": 91.99, "gamma": 119.79}, "sites": [["Ba", "2i", 0.0115, 1.005, 0.2498], ["Ba", "2i", 0.3087, 0.6465, 0.9067], ["Ba", "2i", 0.3567, 0.6781, 0.5976], ["Sr", "1a", 0, 0, 0], ["Sr", "1b", 0, 0, 0.5], ["Sb", "2i", 0.3087, 0.6493, 0.344], ["Sb", "2i", 0.3591, 0.6874, 0.1562], ["O", "2i", 0.0542, 0.5641, 0.2346], ["O", "2i", 0.0815, 0.327, 0.3939], ["O", "2i", 0.1761, 0.8421, 0.3981], ["O", "2i", 0.1774, 0.3999, 0.0767], ["O", "2i", 0.2756, 0.908, 0.0906], ["O", "2i", 0.3131, 0.1996, 0.891], ["O", "2i", 0.4151, 0.2602, 0.5713], ["O", "2i", 0.4378, 0.486, 0.2544], ["O", "2i", 0.5151, 0.9468, 0.2612]], "relaxed_in": "r²SCAN", "starting_structure": "a measured one from the Crystallography Open Database"}, "ground_state": {"method": "r²SCAN", "program": "dft", "energy_above_hull_meV_per_atom": 0, "magnetic_order": "none"}, "notes_on_the_results": {"notes": ["By Löwdin's projections, Sb1's p orbital along the axis of Vzz holds 0.60 electrons, and the two across it 0.61 each on average; Sb2's p orbital along the axis of Vzz holds 0.60 electrons, and the two across it 0.61 each on average. These counts move charge from anions to cations, so they compare only between sites with like neighbours, and to about 0.03 electron. In our tests an imbalance of under 0.2 electron followed the gradient poorly.", "Where the asymmetry is near 1, Vzz's sign and axis say little."]}, "run_times": {"this_property": ["r²SCAN single point with electric field gradients (30 atoms, 96 k-points): 23 s on 16 vCPUs (AMD EPYC).", "r²SCAN single point (30 atoms, 96 k-points): 33 s on 16 vCPUs (AMD EPYC).", "Together these used 15 vCPU-minutes."]}}